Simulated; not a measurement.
{"material": "amorphous Si₇₀B₃₀ oxide", "nominal_atomic_percent": {"B": 10.53, "O": 64.91, "Si": 24.56}, "how_its_cells_were_made": "The learned potential PET-MAD-S 1.6 cooled 6 melts of about 98 atoms (starting temperature 4400 to 4500 K) at 120 K/ps, with its pressure corrected to DFT's, to 45% of their starting temperature, and then to 300 K in a few ps. VASP, in r²SCAN+rVV10 without spin, then relaxed each glass's atoms and volume at 0 K. Springs kept the hot anions from pairing. So fast a quench leaves more disorder than a real glass has, and the composition may really crystallise or unmix.", "cell": "Number 3 of 6. One cell's values scatter about the glass's.", "atoms_in_the_cell": {"B": 10, "O": 63, "Si": 24}, "structure": {"method": "A learned potential's quench, last relaxed in r²SCAN+rVV10 by our DFT code.", "cubic_cell_side_angstrom": 10.95, "positions_angstrom": {"B": [[6.26, 9.64, 4.98], [0.47, 2.62, 2.38], [0.86, 2.92, 0.19], [7.77, 7.89, 9.23], [5.44, 7.08, 9.6], [7.88, 4.15, 10.43], [2.23, 8.19, 8.81], [7.45, 8.57, 0.42], [6.37, 1.51, 1.55], [7.73, 4.54, 6.42]], "O": [[9.7, 1.87, 8.95], [10.67, 3.67, 7.35], [4.72, 3.55, 8.74], [7.29, 3.51, 9.38], [6.18, 10.5, 6.05], [3.03, 0.06, 7.43], [2.84, 5.12, 7.72], [3.28, 5.19, 10.41], [6.27, 1.23, 0.21], [10.77, 10.62, 9.81], [5.33, 3.8, 3.66], [1.91, 1.98, 5.87], [0.05, 7.64, 1.14], [0.33, 0.04, 6.69], [4.98, 7.1, 10.89], [1.86, 7.56, 7.69], [6.44, 1.76, 4.86], [8.39, 8.33, 10.36], [9.58, 8.08, 3.28], [5.15, 8.87, 4.71], [8.47, 7.44, 8.18], [7.91, 10.94, 9.39], [1.39, 6.14, 5.7], [7.34, 7.62, 1.38], [7.4, 9.49, 4.2], [7.67, 5.49, 10.69], [10.3, 1.94, 5.25], [5.53, 6.33, 4.13], [10.56, 4.43, 4.81], [8.39, 3.41, 6.06], [0.61, 6.19, 3.23], [2.64, 7.37, 1.03], [9.2, 0.89, 0.46], [6.81, 5.18, 2.15], [3.78, 1.9, 4.31], [6.4, 7.96, 9.2], [4.99, 6.16, 8.71], [10.08, 2.38, 2.41], [6.66, 9.67, 0.4], [8.37, 5.71, 6.18], [8.98, 8.22, 5.81], [5.31, 1.42, 2.38], [0.93, 3.53, 1.41], [6.39, 1.82, 7.51], [1.36, 8.15, 9.86], [1.33, 1.81, 8.34], [6.52, 4.44, 7.04], [4.21, 5.51, 1.95], [6.46, 7.45, 6.35], [2.63, 0.06, 9.96], [9.29, 5.87, 1.9], [2.19, 4.14, 4.29], [8.72, 3.48, 0.33], [8.5, 0.58, 6.42], [3.87, 6.93, 6.05], [0.53, 3.58, 9.99], [3.45, 8.82, 8.86], [9.89, 10.34, 4.54], [0.99, 1.54, 0.26], [5.19, 10.73, 9.25], [1.37, 9.85, 0.89], [1.31, 1.99, 3.25], [7.52, 2.0, 2.11]], "Si": [[1.38, 8.26, 0.52], [8.9, 2.22, 1.33], [6.49, 10.86, 10.24], [2.31, 2.51, 4.41], [2.53, 6.42, 6.78], [0.07, 2.76, 8.65], [1.18, 0.04, 10.68], [6.93, 0.99, 6.22], [7.82, 6.07, 1.28], [5.22, 7.37, 5.32], [6.23, 3.3, 8.17], [9.38, 0.55, 9.84], [5.44, 5.23, 2.97], [8.03, 7.22, 6.64], [10.01, 3.38, 5.89], [5.28, 2.2, 3.82], [1.68, 0.91, 7.05], [8.95, 9.03, 4.41], [10.37, 6.94, 2.44], [9.99, 0.45, 5.75], [0.98, 5.22, 4.47], [3.92, 4.96, 8.92], [3.74, 6.28, 0.61], [3.64, 10.44, 8.86]]}}, "density": {"method": "The volume that VASP's r²SCAN+rVV10 gave after the learned potential's quench.", "known_error": "It was 4% from the measured density (root mean square) in 45 oxide glasses and dense films.", "g_per_cm3": 2.26}, "thermal_conductivity": {"method": "Calculated by the harmonic theory of Allen and Feldman, in r²SCAN+rVV10 without spin, by our plane-wave PAW DFT code. That relaxed the cell's atoms again at its volume, to 0.003 eV/Å, and found its force constants by perturbation theory, at 500 eV and Γ. They were interpolated to 4×4×4 wavevectors, with the long-ranged forces of the Born charges. A mode's diffusivity sums its couplings to the others by the heat flux, and we gave that sum's delta function a Gaussian's standard deviation of 1.7 meV, which is four spacings of the lower half of the modes. The modes have Bose–Einstein statistics, and the structure is frozen at every temperature. Anharmonicity, the long free paths of sound waves, any electrons' heat and a film's interfaces are left out.", "known_error": "It usually reads low, and it failed its check on films. For about 55 bulk oxide glasses at room temperature, it gave a median 0.8 of the measured value, and 0.65 to 1.1 for eight in ten. About a quarter of those were measured as diffusivities, which we multiplied by our own heat capacities. For 19 oxide and nitride films the median was 0.8 too, but that range was 0.5 to 1.6, and it predicted the changes between one laboratory's films no better than assuming none. In–Zn and In–Ga–Zn oxides read 0.45 to 0.75, and no oxide of Hf or Zr could be checked. Other temperatures are nearly unchecked, and the cold values can be much lower still, as Si₃N₄'s was at 100 K.", "at_300_k_w_per_m_k": 0.873, "along_x_y_and_z_at_300_k_w_per_m_k": [0.896, 0.764, 0.958], "by_temperature_w_per_m_k": {"100 K": 0.423, "150 K": 0.594, "200 K": 0.716, "250 K": 0.805, "300 K": 0.873, "400 K": 0.967, "500 K": 1.03, "600 K": 1.07}}, "dielectric_response": {"method": "Perturbation theory in r²SCAN+rVV10 by our DFT code, on a shifted 2×2×2 mesh, with the ions' part from the harmonic modes at Γ. One soft mode can dominate that part in a cell.", "known_error": "These weren't themselves checked against measurements. In 356 oxide cells both constants were a median 2% above those of a method in VASP, whose static constant erred by about 25% against measured oxides. That one was 1.6 to 1.8 times too high for five of nine films with much La or Zr, and only 0.4 to 0.6 of the four highest measured constants, those of Nb₂O₅, SrTa₂O₆, LaLuO₃ and a bismuth borate.", "electronic_dielectric_constant": 2.21, "static_dielectric_constant": 3.89, "mean_born_charges_e": {"B": 2.14, "O": -1.59, "Si": 3.28}}, "run_times": ["r²SCAN+rVV10 relaxation, perturbation theory with a field and Allen–Feldman sums in our DFT code (97 atoms): 368 s on 16 vCPUs (AMD EPYC)."]}